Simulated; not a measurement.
{"formula": "Zr2Ru5GaB2", "space_group": "P4/mbm", "property": "relaxed structure and formation energy", "method": {"name": "r²SCAN", "program": "dft", "known_error": "On alloys and other crystals with few anions or none in our tests, it missed measured formation enthalpies by 0.05 eV per atom and volumes by 1.5% on average. Its competing phases and elements may have used any of our builds. Put on one zero, their energies agreed within 0.13 meV per atom in nine of ten, but about one magnetic run in fifty ended in another state."}, "notes": ["A learned potential took the relaxation's first steps, and DFT finished it. No distortion of lower symmetry was looked for, except any that an order of spins or orbitals brings, so the crystal may be unstable against one.", "The hull is built from a list of measured and predicted phases of these elements, in the same method. Most of those were relaxed by a learned potential and then loosely by DFT, which in a few left the potential's cell as it was.", "In our tests the cohesive energies of 22 transition metals missed by 0.4 eV per atom on average, and a compound carries its elements' errors in proportion.", "The states at the Fermi level are averaged over about 0.1 eV.", "A label such as Ru1 counts that element's sites, in the structure's order.", "Our list of phases has no other structure of this formula, so none was compared."], "values": {"formation_energy_eV_per_atom": -0.677, "energy_above_hull_meV_per_atom": 0, "cohesive_energy_eV_per_atom": 6.49, "band_gap_eV": 0.0, "states_at_fermi_level_per_eV_per_atom": 0.58, "unenhanced_sommerfeld_coefficient_mJ_per_K2_per_mol_of_atoms": 1.37, "density_g_per_cm3": 9.71, "volume_Å3_per_atom": 13.33, "magnetic_order": "none", "dimensions_of_bonding": 3, "is_polar": false, "nearest_neighbours_Å": {"Ru–B": 2.2, "Ru–Ga": 2.61, "Zr–B": 2.64}, "neighbours": {"Zr": "3 B (1 at 2.64 and 2 at 2.83 Å), 10 Ru (2 at 2.77, 4 at 2.85 and 4 at 2.94 Å) and 2 Zr at 3.07 Å", "Ru1": "4 B at 2.25 Å, 6 Ru (4 at 2.73 and 2 at 3.07 Å) and 4 Zr at 2.77 Å", "Ru2": "2 B at 2.20 Å (89° apart), 2 Ga at 2.61 Å, 6 Ru at 2.73 to 3.07 Å and 4 Zr (2 at 2.85 and 2 at 2.94 Å)", "Ga": "8 Ru at 2.61 Å [cube]", "B": "6 Ru (4 at 2.20 and 2 at 2.25 Å) and 3 Zr (1 at 2.64 and 2 at 2.83 Å)"}, "shortest_distances_of_other_pairs_Å": {"Ga–Ga": 3.07, "Zr–Ga": 3.44}, "lowest_mixture_of_other_formulas": [{"formula": "Zr2Ru5B4", "space_group": "Pbam", "share_of_atoms": 0.412, "formation_energy_eV_per_atom": -0.605, "structure_is_by_analogy": true}, {"formula": "ZrRu3Ga2", "space_group": "P-3m1", "share_of_atoms": 0.3, "formation_energy_eV_per_atom": -0.549, "structure_is_by_analogy": true}, {"formula": "Zr3Ru5B2", "space_group": "P4/mbm", "share_of_atoms": 0.25, "formation_energy_eV_per_atom": -0.678, "structure_is_from": "Alexandria"}, {"formula": "Ru", "share_of_atoms": 0.037}], "energy_above_that_mixture_meV_per_atom": -94}, "structure": {"cell": {"a": 9.319, "c": 3.07}, "sites": [["Zr", "4g", 0.1751, 0.6751, 0], ["Ru", "2c", 0, 0.5, 0.5], ["Ru", "8j", 0.0708, 0.2155, 0.5], ["Ga", "2a", 0, 0, 0], ["B", "4g", 0.3754, 0.8754, 0]], "relaxed_in": "r²SCAN", "before_relaxation": {"source": "a calculated one from the Alexandria database", "space_group": "P4/mbm", "cell": {"a": 9.394, "c": 3.093}, "sites": [["Zr", "4g", 0.1755, 0.6755, 0], ["Ru", "2c", 0, 0.5, 0.5], ["Ru", "8j", 0.0703, 0.216, 0.5], ["Ga", "2a", 0, 0, 0], ["B", "4g", 0.3754, 0.8754, 0]]}}, "notes_on_the_results": {"notes": ["The formation energy is relative to ω-Zr (lower in r²SCAN than its usual form), hcp Ru, α-Ga and α-rhombohedral B.", "The relaxed crystal is itself among the listed phases, one from Alexandria.", "No lower state came from starting with parallel spins."]}, "run_times": {"relaxation_and_ground_state": ["The learned potential PET-MAD, first guess at the structure, which DFT may not use (20 atoms): 10 s on 4 vCPUs (Intel Xeon).", "r²SCAN single point, 4 runs (20 atoms): from 12 s (112 k-points, light settings) to 55 s (112 k-points, spin-polarised, light settings) on 4 vCPUs, summing to 2.0 min.", "r²SCAN single point (20 atoms, 324 k-points): 9 s on 16 vCPUs (AMD EPYC).", "r²SCAN relaxation, 2 runs (20 atoms): 15 s (324 k-points, 3 steps) and 16 s (144 k-points, 6 steps) on 16 vCPUs (AMD EPYC).", "r²SCAN single point with band energies (20 atoms, 162 k-points, bands at 114 k-points): 18 s on 16 vCPUs (AMD EPYC).", "Together these used 24 vCPU-minutes."]}}